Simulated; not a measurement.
{"formula": "La2HfO5", "space_group": "Cmcm", "property": "elastic stiffness", "method": {"name": "r²SCAN, from the stresses under strains of about 1% with the atoms relaxed, at 0 K", "program": "dft", "known_error": "In our tests of r²SCAN on semiconductors and insulators without moments, the bulk modulus was typically 6% from the measured one (167 crystals), and the shear modulus 4%, mostly too high (57)."}, "notes": ["The constants are the independent ones, in Voigt's notation, with x along a and y in the plane of a and b.", "The first three moduli are a polycrystal's, as Hill's means of Reuss's and Voigt's bounds, and they give the sound speeds and the Debye temperature. The hydrostatic bulk modulus is a single crystal's, in the limit of zero pressure. The minimum conductivity is Cahill's estimate of what vibrations alone would carry in the same solid fully disordered, at high temperature, and isn't the crystal's.", "An elastically stable crystal can still have unstable vibrations.", "The values leave out spin–orbit coupling.", "The remaining notes are on the crystal's structure and ground state.", "The gap in r²SCAN is typically 20 to 30% too narrow, by our tests."], "caution": "Some of these results are doubtful; see the notes after them.", "structure": {"cell": {"a": 4.194, "b": 12.028, "c": 11.141}, "sites": [["La", "8f", 0, 0.1386, 0.0719], ["Hf", "4c", 0, 0.8311, 0.25], ["O", "4c", 0, 0.2839, 0.25], ["O", "8f", 0, 0.0504, 0.6204], ["O", "8f", 0, 0.2807, 0.5966]], "relaxed_in": "r²SCAN", "starting_structure": "a calculated one from the Materials Project"}, "values": {"bulk_modulus_GPa": 129, "shear_modulus_GPa": 24.2, "young_modulus_GPa": 68.3, "poisson_ratio": 0.41, "elastically_stable": true, "elastic_constants_GPa": {"C11": 185, "C12": 110, "C13": 68.9, "C22": 247, "C23": 91.6, "C33": 209, "C44": 41.0, "C55": 41.6, "C66": 1.5}, "density_g_per_cm3": 6.34, "hydrostatic_bulk_modulus_GPa": 127, "bulk_modulus_bounds_GPa": [127, 131], "shear_modulus_bounds_GPa": [6.8, 41.5], "universal_anisotropy_index": 25, "bulk_over_shear_modulus": 5.34, "young_moduli_along_x_y_z_GPa": [132, 168, 169], "linear_compressibilities_along_x_y_z_per_TPa": [3.43, 1.39, 3.05], "longitudinal_sound_speed_km_per_s": 5.05, "transverse_sound_speed_km_per_s": 1.95, "mean_sound_speed_km_per_s": 2.21, "debye_temperature_K": 254, "minimum_lattice_thermal_conductivity_W_per_m_K": 0.74}, "ground_state": {"method": "r²SCAN", "program": "dft", "energy_above_hull_meV_per_atom": 107, "magnetic_order": "none"}, "notes_on_the_results": {"notes": ["The crystal is so anisotropic that its polycrystal's shear modulus, and what follows from that, is only a rough guide. The stiffness against the strain ε₆ is so near zero that a small error could make the crystal unstable.", "With so soft a strain, the shear modulus, and all that follows from that, is rough.", "The remaining notes are on the crystal's structure and ground state.", "Another structure of this formula, one from the Materials Project in space group Pnma, lies 80 meV per atom below the crystal."]}, "run_times": {"this_property": ["r²SCAN relaxation in a fixed cell for the elastic constants, 7 runs (16 atoms, 80 k-points): from 8 s (4 steps) to 25 s (6 steps) on 16 vCPUs (AMD EPYC), summing to 1.9 min."]}}